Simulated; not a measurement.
{"series": "Capture at the (+1/0) level of N on an anion's site, in several hosts", "what_changes": "the host", "about": "These values are gathered from the members' own records, and the series may have further members that aren't given here. A pair of members is compared in the methods that have both. The methods disagree on it if two put it in opposite orders, each by more than any stated margin, and it's otherwise too close to tell if one is within that margin. Signs are counted likewise. A percentage is null where the mean size is within the margin. Agreement between methods doesn't show that they're right.", "quantities": [{"quantity": "the level above the valence band, in eV", "methods_and_checks": ["DFT, in supercells of 120 to 224 sites, with the screened hybrid HSE06, r²SCAN with 1/ε∞ of exact exchange (DD-r²SCAN), the middle-range hybrid HISS and plain r²SCAN. Each has its own band edges and its own curves, along the line between the two charges' minima. A small v is a vacancy. HSE06's levels passed their lab check, missing 55 measured ones, mostly in Si, Ge and GaN, by 0.13 eV on average (10% of the gap), while HISS's and r²SCAN's failed it. HSE06's differences within a host missed by 0.14 eV, nearly their own mean size, its only three in oxides were about 0.4 eV too shallow, and no gate oxide or silicon nitride was checked."], "members": [{"member": "N_O in cuprite Cu₂O", "HSE06": 0.01, "HISS": 0.06}, {"member": "N_O in wurtzite ZnO", "note": "+1 is never the stable charge. It's outside the gap in r²SCAN.", "DD-r²SCAN": 0.83, "HISS": 0.87}, {"member": "N_O in bixbyite In₂O₃", "note": "+1 is never the stable charge. Its own record has further notes.", "HSE06": 1.46, "DD-r²SCAN": 1.66, "r²SCAN": 0.54}, {"member": "N_O in rutile SnO₂", "note": "+1 is never the stable charge. It's outside the gap in r²SCAN.", "HSE06": 0.32, "DD-r²SCAN": 0.91, "HISS": 0.95}, {"member": "N_S in zinc-blende ZnS", "note": "Its own record has further notes. In N_S(+1), N has left its site. It's outside the gap in r²SCAN.", "r²SCAN": -0.54}, {"member": "N_O in β-Ga₂O₃", "note": "It lies on site 3 of O's 3 kinds (3 Ga at a mean 1.87 Å in the crystal). Its own record has further notes.", "HSE06": 1.61, "DD-r²SCAN": 2.01, "HISS": 2.1, "r²SCAN": 0.54}, {"member": "N_O in monoclinic ZrO₂", "note": "Its own record has further notes.", "HSE06": 2.02, "DD-r²SCAN": 2.12, "HISS": 2.42, "r²SCAN": 1.05}, {"member": "N_O in rhombohedral LaAlO₃", "note": "+1 is never the stable charge. Its own record has further notes.", "HSE06": 1.26, "DD-r²SCAN": 1.74, "HISS": 1.78, "r²SCAN": 0.63}, {"member": "N_O in quartz-type GeO₂", "note": "Its own record has further notes. The search for starts, in HSE06 or r²SCAN, met a state well under its own lowest N_O(+1), at this charge or another, in which the host had rearranged further or another defect had formed. That state wasn't taken as a start.", "HSE06": 1.44, "DD-r²SCAN": 2.71, "HISS": 2.13}, {"member": "N_O in Hf₀.₅Zr₀.₅O₂ in hafnia's polar orthorhombic form, with Hf and Zr in alternate (001) planes", "note": "0 is never the stable charge. Its own record has further notes.", "HSE06": 1.89, "DD-r²SCAN": 2.0, "HISS": 2.32, "r²SCAN": 0.9}, {"member": "N_O in bixbyite Y₂O₃", "note": "+1 is never the stable charge. Its own record has further notes.", "HSE06": 1.49, "DD-r²SCAN": 1.87, "HISS": 1.85, "r²SCAN": 0.57}, {"member": "N_O in bixbyite Sc₂O₃", "note": "Its own record has further notes.", "HSE06": 1.88, "DD-r²SCAN": 2.12, "HISS": 2.29, "r²SCAN": 0.96}, {"member": "N_O in monoclinic HfO₂", "note": "It lies on site 2 of O's 2 kinds (3 Hf at a mean 2.08 Å in the crystal). +1 is never the stable charge. 0 is never the stable charge. Its own record has further notes.", "HSE06": 1.77, "DD-r²SCAN": 1.94, "HISS": 2.19, "r²SCAN": 0.79}, {"member": "N_O in polar orthorhombic HfO₂", "note": "It lies on site 1 of O's 2 kinds (3 Hf at a mean 2.10 Å in the crystal). Its own record has further notes.", "HSE06": 1.79, "DD-r²SCAN": 1.94, "HISS": 2.23, "r²SCAN": 0.81}, {"member": "N_O in zircon, ZrSiO₄", "note": "+1 is never the stable charge. Its own record has further notes. The search for starts, in HSE06 or r²SCAN, met a state well under its own lowest N_O(+1), at this charge or another, in which the host had rearranged further or another defect had formed. That state wasn't taken as a start.", "HSE06": 1.48, "HISS": 1.93}, {"member": "N_O in rock-salt MgO", "note": "Its own record has further notes.", "HSE06": 1.08, "DD-r²SCAN": 2.15, "HISS": 1.63}, {"member": "N_O in θ-Al₂O₃", "note": "It lies on site 3 of O's 3 kinds (3 Al at a mean 1.79 Å in the crystal). Its own record has further notes.", "HSE06": 1.31, "DD-r²SCAN": 2.12, "HISS": 1.81}, {"member": "N_O in orthorhombic Si₂N₂O", "note": "Its own record has further notes. It's outside the gap in r²SCAN.", "HSE06": 0.33, "DD-r²SCAN": 1.14, "HISS": 0.72}, {"member": "N_O in hafnon, HfSiO₄", "note": "+1 is never the stable charge. Its own record has further notes. The search for starts, in HSE06 or r²SCAN, met a state well under its own lowest N_O(+1), at this charge or another, in which the host had rearranged further or another defect had formed. That state wasn't taken as a start.", "HSE06": 1.4, "HISS": 1.86}, {"member": "N_O in α-quartz SiO₂", "note": "Its own record has further notes.", "HSE06": 1.33, "DD-r²SCAN": 3.07, "HISS": 1.99, "r²SCAN": 0.53}, {"member": "N_O in α-Al₂O₃", "note": "Its own record has further notes.", "HSE06": 1.27, "DD-r²SCAN": 2.03, "HISS": 1.73}]}, {"quantity": "the mean of the two charges' relaxation energies, in eV", "methods_and_checks": ["DFT, in supercells of 120 to 224 sites, with the screened hybrid HSE06, r²SCAN with 1/ε∞ of exact exchange (DD-r²SCAN), the middle-range hybrid HISS and plain r²SCAN. Each has its own band edges and its own curves, along the line between the two charges' minima. A small v is a vacancy. These missed their lab check: 20 in HSE06, mostly in GaN, were too large by 0.17 eV on average (53% of their mean), as an offset and not a factor, though changes within a host were good to 28%."], "members": [{"member": "N_O in cuprite Cu₂O", "HSE06": 0.07, "DD-r²SCAN": 0.07}, {"member": "N_O in wurtzite ZnO", "note": "+1 is never the stable charge. r²SCAN's rests on an extended curve.", "HSE06": 0.69, "DD-r²SCAN": 0.85, "HISS": 1.05}, {"member": "N_O in bixbyite In₂O₃", "note": "+1 is never the stable charge. Its own record has further notes. HSE06's, DD-r²SCAN's, HISS's and r²SCAN's rest on an extended curve.", "HSE06": 2.87, "DD-r²SCAN": 3.05, "HISS": 3.38, "r²SCAN": 2.3}, {"member": "N_O in rutile SnO₂", "note": "+1 is never the stable charge. HSE06's rests on an extended curve.", "HSE06": 1.12, "DD-r²SCAN": 1.26, "HISS": 1.41}, {"member": "N_S in zinc-blende ZnS", "note": "Its own record has further notes. In N_S(+1), N has left its site. HSE06's, DD-r²SCAN's and r²SCAN's rest on an extended curve.", "HSE06": 2.11, "DD-r²SCAN": 2.21}, {"member": "N_O in β-Ga₂O₃", "note": "It lies on site 3 of O's 3 kinds (3 Ga at a mean 1.87 Å in the crystal). Its own record has further notes. HSE06's, DD-r²SCAN's, HISS's and r²SCAN's rest on an extended curve.", "HSE06": 3.17, "DD-r²SCAN": 3.41, "HISS": 3.73, "r²SCAN": 2.54}, {"member": "N_O in monoclinic ZrO₂", "note": "Its own record has further notes. HSE06's, DD-r²SCAN's, HISS's and r²SCAN's rest on an extended curve.", "HSE06": 3.08, "DD-r²SCAN": 3.25, "HISS": 3.64, "r²SCAN": 2.66}, {"member": "N_O in rhombohedral LaAlO₃", "note": "+1 is never the stable charge. Its own record has further notes.", "HSE06": 1.02, "DD-r²SCAN": 1.08, "HISS": 1.16, "r²SCAN": 0.83}, {"member": "N_O in quartz-type GeO₂", "note": "Its own record has further notes. r²SCAN's rests on an extended curve.", "HSE06": 1.55, "DD-r²SCAN": 1.69, "HISS": 1.7, "r²SCAN": 1.3}, {"member": "N_O in Hf₀.₅Zr₀.₅O₂ in hafnia's polar orthorhombic form, with Hf and Zr in alternate (001) planes", "note": "0 is never the stable charge. Its own record has further notes. HSE06's, DD-r²SCAN's, HISS's and r²SCAN's rest on an extended curve.", "HSE06": 3.21, "DD-r²SCAN": 3.36, "HISS": 3.63, "r²SCAN": 2.8}, {"member": "N_O in bixbyite Y₂O₃", "note": "+1 is never the stable charge. Its own record has further notes. r²SCAN's rests on an extended curve.", "HSE06": 3.09, "DD-r²SCAN": 3.39, "HISS": 3.46, "r²SCAN": 2.73}, {"member": "N_O in bixbyite Sc₂O₃", "note": "Its own record has further notes.", "HSE06": 3.03, "DD-r²SCAN": 3.24, "HISS": 3.44, "r²SCAN": 2.58}, {"member": "N_O in monoclinic HfO₂", "note": "It lies on site 2 of O's 2 kinds (3 Hf at a mean 2.08 Å in the crystal). +1 is never the stable charge. 0 is never the stable charge. Its own record has further notes. HSE06's, HISS's and r²SCAN's rest on an extended curve.", "HSE06": 3.24, "DD-r²SCAN": 3.28, "HISS": 3.67, "r²SCAN": 2.8}, {"member": "N_O in polar orthorhombic HfO₂", "note": "It lies on site 1 of O's 2 kinds (3 Hf at a mean 2.10 Å in the crystal). Its own record has further notes.", "HSE06": 3.17, "DD-r²SCAN": 3.31, "HISS": 3.54, "r²SCAN": 2.76}, {"member": "N_O in zircon, ZrSiO₄", "note": "+1 is never the stable charge. Its own record has further notes.", "HSE06": 3.36, "DD-r²SCAN": 3.63, "HISS": 3.79, "r²SCAN": 2.83}, {"member": "N_O in rock-salt MgO", "note": "Its own record has further notes. r²SCAN's rests on an extended curve.", "HSE06": 1.15, "DD-r²SCAN": 1.33, "HISS": 1.34, "r²SCAN": 0.94}, {"member": "N_O in θ-Al₂O₃", "note": "It lies on site 3 of O's 3 kinds (3 Al at a mean 1.79 Å in the crystal). Its own record has further notes. r²SCAN's rests on an extended curve.", "HSE06": 3.28, "DD-r²SCAN": 3.63, "HISS": 3.78, "r²SCAN": 2.72}, {"member": "N_O in orthorhombic Si₂N₂O", "note": "Its own record has further notes. HSE06's rests on an extended curve.", "HSE06": 0.92, "DD-r²SCAN": 1.12, "HISS": 1.16}, {"member": "N_O in hafnon, HfSiO₄", "note": "+1 is never the stable charge. Its own record has further notes.", "HSE06": 3.49, "DD-r²SCAN": 3.77, "HISS": 3.96, "r²SCAN": 2.94}, {"member": "N_O in α-quartz SiO₂", "note": "Its own record has further notes. r²SCAN's rests on an extended curve.", "HSE06": 1.48, "DD-r²SCAN": 1.67, "HISS": 1.65, "r²SCAN": 1.22}, {"member": "N_O in α-Al₂O₃", "note": "Its own record has further notes.", "HSE06": 3.47, "DD-r²SCAN": 3.82, "HISS": 3.99, "r²SCAN": 2.84}]}, {"quantity": "the classical barrier to capturing an electron, in eV, where the level is in the gap and the curves give one under 2.5", "methods_and_checks": ["DFT, in supercells of 120 to 224 sites, with the screened hybrid HSE06, r²SCAN with 1/ε∞ of exact exchange (DD-r²SCAN), the middle-range hybrid HISS and plain r²SCAN. Each has its own band edges and its own curves, along the line between the two charges' minima. A small v is a vacancy. These missed their lab check: half of 16 in HSE06 were 0.12 to 2.3 eV where the measured activation energy is under 0.09, so a high one doesn't show that the real capture is slow."], "members": [{"member": "N_O in cuprite Cu₂O", "note": "HSE06's is over 2.5."}, {"member": "N_O in wurtzite ZnO", "note": "+1 is never the stable charge. HSE06's, DD-r²SCAN's and HISS's rest on an extended curve."}, {"member": "N_O in bixbyite In₂O₃", "note": "+1 is never the stable charge. Its own record has further notes. DD-r²SCAN's rests on an extended curve."}, {"member": "N_O in rutile SnO₂", "note": "+1 is never the stable charge. HSE06's rests on an extended curve."}, {"member": "N_S in zinc-blende ZnS", "note": "Its own record has further notes. In N_S(+1), N has left its site. HSE06's and HISS's rest on an extended curve. In DD-r²SCAN the carrier moves to other atoms on the way to the conduction band, and the curves follow it.", "HSE06": 0.01, "HISS": 0.0}, {"member": "N_O in β-Ga₂O₃", "note": "It lies on site 3 of O's 3 kinds (3 Ga at a mean 1.87 Å in the crystal). Its own record has further notes. HSE06's is 0.1 to 0.2, by where the extension begins. DD-r²SCAN's, HISS's and r²SCAN's rest on an extended curve.", "DD-r²SCAN": 0.07}, {"member": "N_O in monoclinic ZrO₂", "note": "Its own record has further notes. HSE06's, DD-r²SCAN's, HISS's and r²SCAN's rest on an extended curve.", "HSE06": 0.04, "DD-r²SCAN": 0.01, "r²SCAN": 0.05}, {"member": "N_O in rhombohedral LaAlO₃", "note": "+1 is never the stable charge. Its own record has further notes. HSE06's, DD-r²SCAN's, HISS's and r²SCAN's rest on an extended curve."}, {"member": "N_O in quartz-type GeO₂", "note": "Its own record has further notes. HSE06's, DD-r²SCAN's, HISS's and r²SCAN's rest on an extended curve."}, {"member": "N_O in Hf₀.₅Zr₀.₅O₂ in hafnia's polar orthorhombic form, with Hf and Zr in alternate (001) planes", "note": "0 is never the stable charge. Its own record has further notes. HSE06's, DD-r²SCAN's, HISS's and r²SCAN's rest on an extended curve.", "HSE06": 0.03, "DD-r²SCAN": 0.01, "HISS": 0.05, "r²SCAN": 0.03}, {"member": "N_O in bixbyite Y₂O₃", "note": "+1 is never the stable charge. Its own record has further notes. HSE06's, DD-r²SCAN's, HISS's and r²SCAN's rest on an extended curve.", "HSE06": 0.01, "DD-r²SCAN": 0.0, "HISS": 0.02, "r²SCAN": 0.0}, {"member": "N_O in bixbyite Sc₂O₃", "note": "Its own record has further notes. HSE06's, DD-r²SCAN's, HISS's and r²SCAN's rest on an extended curve.", "HSE06": 0.0, "DD-r²SCAN": 0.01, "HISS": 0.01, "r²SCAN": 0.01}, {"member": "N_O in monoclinic HfO₂", "note": "It lies on site 2 of O's 2 kinds (3 Hf at a mean 2.08 Å in the crystal). +1 is never the stable charge. 0 is never the stable charge. Its own record has further notes. HSE06's, DD-r²SCAN's, HISS's and r²SCAN's rest on an extended curve.", "HSE06": 0.01, "DD-r²SCAN": 0.0, "HISS": 0.02, "r²SCAN": 0.01}, {"member": "N_O in polar orthorhombic HfO₂", "note": "It lies on site 1 of O's 2 kinds (3 Hf at a mean 2.10 Å in the crystal). Its own record has further notes. HSE06's, DD-r²SCAN's, HISS's and r²SCAN's rest on an extended curve.", "HSE06": 0.0, "DD-r²SCAN": 0.0, "HISS": 0.01, "r²SCAN": 0.0}, {"member": "N_O in zircon, ZrSiO₄", "note": "+1 is never the stable charge. Its own record has further notes. HSE06's, HISS's and r²SCAN's rest on an extended curve.", "HSE06": 0.0, "HISS": 0.0, "r²SCAN": 0.01}, {"member": "N_O in rock-salt MgO", "note": "Its own record has further notes. HSE06's is over 2.5."}, {"member": "N_O in θ-Al₂O₃", "note": "It lies on site 3 of O's 3 kinds (3 Al at a mean 1.79 Å in the crystal). Its own record has further notes. HSE06's and HISS's rest on an extended curve.", "HSE06": 0.04, "HISS": 0.06}, {"member": "N_O in orthorhombic Si₂N₂O", "note": "Its own record has further notes. HSE06's is over 2.5."}, {"member": "N_O in hafnon, HfSiO₄", "note": "+1 is never the stable charge. Its own record has further notes. HSE06's is 0.1 to 0.2, by where the extension begins. DD-r²SCAN's and r²SCAN's rest on an extended curve."}, {"member": "N_O in α-quartz SiO₂", "note": "Its own record has further notes. HSE06's is over 2.5."}, {"member": "N_O in α-Al₂O₃", "note": "Its own record has further notes. HSE06's, DD-r²SCAN's and HISS's rest on an extended curve."}]}, {"quantity": "the classical barrier to capturing a hole, in eV, where the level is in the gap and the curves give one under 2.5", "methods_and_checks": ["DFT, in supercells of 120 to 224 sites, with the screened hybrid HSE06, r²SCAN with 1/ε∞ of exact exchange (DD-r²SCAN), the middle-range hybrid HISS and plain r²SCAN. Each has its own band edges and its own curves, along the line between the two charges' minima. A small v is a vacancy. These missed their lab check: half of 16 in HSE06 were 0.12 to 2.3 eV where the measured activation energy is under 0.09, so a high one doesn't show that the real capture is slow."], "members": [{"member": "N_O in cuprite Cu₂O", "note": "DD-r²SCAN's rests on an extended curve.", "HSE06": 0.01, "DD-r²SCAN": 0.01, "HISS": 0.01}, {"member": "N_O in wurtzite ZnO", "note": "+1 is never the stable charge. DD-r²SCAN's rests on an extended curve.", "HSE06": 0.03, "DD-r²SCAN": 0.01, "HISS": 0.0}, {"member": "N_O in bixbyite In₂O₃", "note": "+1 is never the stable charge. Its own record has further notes.", "DD-r²SCAN": 0.09}, {"member": "N_O in rutile SnO₂", "note": "+1 is never the stable charge.", "DD-r²SCAN": 0.01, "HISS": 0.02}, {"member": "N_S in zinc-blende ZnS", "note": "Its own record has further notes. In N_S(+1), N has left its site."}, {"member": "N_O in β-Ga₂O₃", "note": "It lies on site 3 of O's 3 kinds (3 Ga at a mean 1.87 Å in the crystal). Its own record has further notes.", "DD-r²SCAN": 0.05}, {"member": "N_O in monoclinic ZrO₂", "note": "Its own record has further notes.", "DD-r²SCAN": 0.06, "HISS": 0.05}, {"member": "N_O in rhombohedral LaAlO₃", "note": "+1 is never the stable charge. Its own record has further notes.", "HSE06": 0.03, "r²SCAN": 0.01}, {"member": "N_O in quartz-type GeO₂", "note": "Its own record has further notes. HSE06's, DD-r²SCAN's and r²SCAN's rest on an extended curve.", "HSE06": 0.0, "HISS": 0.07, "r²SCAN": 0.07}, {"member": "N_O in Hf₀.₅Zr₀.₅O₂ in hafnia's polar orthorhombic form, with Hf and Zr in alternate (001) planes", "note": "0 is never the stable charge. Its own record has further notes.", "HSE06": 0.05, "DD-r²SCAN": 0.01, "HISS": 0.01}, {"member": "N_O in bixbyite Y₂O₃", "note": "+1 is never the stable charge. Its own record has further notes.", "DD-r²SCAN": 0.04, "HISS": 0.06}, {"member": "N_O in bixbyite Sc₂O₃", "note": "Its own record has further notes.", "HSE06": 0.08, "DD-r²SCAN": 0.02, "HISS": 0.03}, {"member": "N_O in monoclinic HfO₂", "note": "It lies on site 2 of O's 2 kinds (3 Hf at a mean 2.08 Å in the crystal). +1 is never the stable charge. 0 is never the stable charge. Its own record has further notes.", "DD-r²SCAN": 0.06, "HISS": 0.08}, {"member": "N_O in polar orthorhombic HfO₂", "note": "It lies on site 1 of O's 2 kinds (3 Hf at a mean 2.10 Å in the crystal). Its own record has further notes.", "HSE06": 0.07, "DD-r²SCAN": 0.02, "HISS": 0.01}, {"member": "N_O in zircon, ZrSiO₄", "note": "+1 is never the stable charge. Its own record has further notes."}, {"member": "N_O in rock-salt MgO", "note": "Its own record has further notes. DD-r²SCAN's, HISS's and r²SCAN's rest on an extended curve.", "HSE06": 0.0, "HISS": 0.03, "r²SCAN": 0.06}, {"member": "N_O in θ-Al₂O₃", "note": "It lies on site 3 of O's 3 kinds (3 Al at a mean 1.79 Å in the crystal). Its own record has further notes.", "DD-r²SCAN": 0.01}, {"member": "N_O in orthorhombic Si₂N₂O", "note": "Its own record has further notes. DD-r²SCAN's rests on an extended curve.", "HSE06": 0.09, "DD-r²SCAN": 0.0, "HISS": 0.04}, {"member": "N_O in hafnon, HfSiO₄", "note": "+1 is never the stable charge. Its own record has further notes."}, {"member": "N_O in α-quartz SiO₂", "note": "Its own record has further notes. r²SCAN's rests on an extended curve.", "HSE06": 0.0, "HISS": 0.03, "r²SCAN": 0.08}, {"member": "N_O in α-Al₂O₃", "note": "Its own record has further notes.", "DD-r²SCAN": 0.01}]}]}